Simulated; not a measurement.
{"formula": "AgBrCl6", "space_group": "P-1", "property": "Bader charges", "method": {"name": "r²SCAN+rVV10, with Bader's analysis of the density", "program": "our DFT code", "known_error": "In our tests on over 100 crystals, our DFT code's and VASP's mean charges of an element differed by 0.01 e in the median, and by about 0.3 e at most, in perchlorates, where our DFT code's match a calculation with all the electrons."}, "notes": ["Sites are numbered by element in the order of the structure's list, and are given only where an element's atoms differ by 0.05 e or more.", "A Bader charge is not an oxidation state: in a salt it's usually smaller, and in an alloy it also counts how the atoms share the space.", "Our own script averages the atoms' charges, and gives any maximum of the density on a bond between two like atoms of a non-metal or metalloid to those atoms.", "The remaining notes are on the crystal's structure and ground state.", "r²SCAN+rVV10 puts Cu's and Ag's filled d levels too high, so such a compound's gap is typically 1 to 2 eV too narrow, and can close."], "caution": "The crystal's structure or ground state is in some doubt; see the notes after the results.", "structure": {"cell": {"a": 3.949, "b": 7.937, "c": 6.817, "alpha": 100.22, "beta": 86.48, "gamma": 75.19}, "sites": [["Ag", "1a", 0, 0, 0], ["Br", "1c", 0, 0.5, 0], ["Cl", "2i", 0.0451, 0.8856, 0.556], ["Cl", "2i", 0.3923, 0.1943, 0.9157], ["Cl", "2i", 0.2483, 0.5554, 0.7002]], "relaxed_in": "r²SCAN+rVV10", "starting_structure": "a calculated one from the Alexandria database"}, "values": {"mean_charges_e": {"Ag": 0.69, "Br": 0.66, "Cl": -0.23}, "charges_of_unlike_sites_e": {"Cl1": -0.03, "Cl2": -0.34, "Cl3": -0.31}, "mean_basin_volumes_Å3": {"Ag": 18.8, "Br": 21.3, "Cl": 27.0}}, "ground_state": {"method": "r²SCAN+rVV10", "program": "our DFT code", "energy_above_hull_meV_per_atom": 85, "magnetic_order": "none"}, "notes_on_the_results": {"notes": ["The remaining notes are on the crystal's structure and ground state.", "The crystal's relaxation moved far from the starting structure.", "The crystal's strongest bonds, judged by their lengths, formed chains before its relaxation, and now form a three-dimensional network."]}, "run_times": {"this_property": ["Our DFT code, r²SCAN+rVV10 single point with Bader charges (8 atoms, 192 k-points): 13 s on 16 vCPUs (Intel Xeon)."]}}